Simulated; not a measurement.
{"formula": "CrN", "space_group": "Cmcm", "property": "refractive index and optical absorption", "method": {"name": "r²SCAN by independent particles, moved to HSE06's gap, without excitons, local fields, phonons or spin–orbit coupling", "program": "dft", "known_error": "We have no test on magnets, and in our tests on 54 other crystals with direct gaps over 1.2 eV, it missed the refractive index measured below the gap by 3% on average."}, "notes": ["In a magnet one shift for all transitions is crude, and those within an ion's own shell, which colour many such crystals, are missing. Its magnetic order, with its orbitals, has less symmetry than the given structure, and so adds to any difference between polarisations. Domains, or warmth, would average that part out.", "HSE06 can open a false gap in a magnetic chalcogenide, pnictide or intermetallic compound of V, Cr, Fe, Co or Ni that is really a metal, or make a real gap far too wide: in one of our tests three times the measured one.", "The onsets share the error of HSE06's gap. In our tests on 44 magnetic insulators of 3d metals, HSE06 missed the measured gap, mostly an edge of absorption, by 0.7 eV on average, and was usually too wide.", "The remaining notes are on the crystal's structure and ground state.", "The crystal's structure is within 0.1 Å of space group P6_3/mmc.", "r²SCAN can choose the wrong magnetic order, or give one to a crystal that really has none."], "caution": "The crystal's structure or ground state is in some doubt; see the notes after the results.", "values": {"refractive_index_at_long_wavelengths": 3.59, "electronic_permittivity": 12.9, "refractive_index_at_589_nm": 4.22, "refractive_index_at_589_nm_by_polarisation": {"along a": 3.85, "along b": 3.8, "along c": 4.92}, "birefringence_at_long_wavelengths": 0.647, "birefringence_at_589_nm": 1.124, "abbe_number": null, "onset_of_direct_absorption_at_1_per_μm_eV": 2.52, "onset_above_band_gap_eV": 0.06, "onset_of_direct_absorption_at_10_per_μm_eV": 2.57, "direct_absorption_at_589_nm_per_μm": 0, "efficiency_of_an_ideal_solar_cell_0.5_μm_thick_by_direct_absorption_percent": 12.1}, "measured": ["Measured on CrN (Fm-3m): electronic permittivity 15 (film, 300 K, far-infrared ellipsometry).", "Measured on CrN (Fm-3m): refractive index 1.292 (film, at 193 nm).", "Measured on CrN (Fm-3m): refractive index 2.466 (film, at 564 nm).", "Measured on CrN (Fm-3m): refractive index 1.6 (film, at 248 nm)."], "structure": {"cell": {"a": 2.844, "b": 4.992, "c": 4.983}, "sites": [["Cr", "4a", 0, 0, 0], ["N", "4c", 0, 0.3297, 0.25]], "relaxed_in": "r²SCAN", "starting_structure": "a calculated one from the Open Quantum Materials Database"}, "ground_state": {"method": "r²SCAN", "program": "dft", "energy_above_hull_meV_per_atom": 22, "magnetic_order": "antiferromagnetic"}, "notes_on_the_results": {"notes": ["Every transition is moved up by 1.13 eV, which makes the least direct gap 2.46 eV, as in HSE06. That is also its band gap.", "The transition across r²SCAN's least direct gap is forbidden or nearly so: its Kane energy 2|p|²/m is under 0.01 eV. The first transition at that point whose mean Kane energy is 1 eV or more lies 0.48 eV higher.", "Some polarisation reaches 1 per μm at 2.51 eV, and at 2.59 eV all of them do, a spread of 0.09 eV. By axis, it is first reached at 2.59 eV along a, 2.59 eV along b and 2.51 eV along c.", "Up to 9 eV, the mean ε₂, smoothed, has peaks of 19 at 3.2 eV, 14 at 4.6 eV and 11 at 6.9 eV.", "The mean index rises by 1.4365 from 656 to 486 nm, for an Abbe number of 2.2, which doesn't count, since the crystal absorbs at or near those wavelengths.", "Sunlight (AM1.5G) offers 6.7 mA/cm² above the band gap of 2.46 eV, of which a film 500 nm thick on a mirror, with no reflection at its front, absorbs 6.1. With only the radiative loss of a perfect absorber with that gap, a film's efficiency would be 12.1%.", "The remaining notes are on the crystal's structure and ground state.", "The crystal's relaxation began in space group Pnma with 8 atoms in the primitive cell, and ended within 0.03 Å of the higher symmetry of space group Cmcm.", "The crystal lies 22 meV per atom above another structure of this formula, a measured one (COD 9016422) in space group Fm-3m.", "In its magnetic order, a distortion shifts atoms by up to 0.06 Å, which is averaged out in the structure that is given.", "Without a U, the gap in r²SCAN of a compound with moments on an open d shell can be several times too narrow."]}, "run_times": {"this_property": ["HSE06 single point with band energies (16 atoms, 54 k-points, bands at 11 k-points, spin-polarised): 32 s on 16 vCPUs (AMD EPYC).", "r²SCAN single point with independent-particle optics, 2 runs (16 atoms, 256 k-points, spin-polarised): 19 s (1 k-point for the optics, 60 empty bands) and 7.6 min (77 empty bands) on 16 vCPUs (AMD EPYC).", "Together these used 2.3 vCPU-hours."]}}